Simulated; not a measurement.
{"series": "The ions of Ti(NMe2)₃₋ₙ(OH)ₙ, in the gas", "what_changes": "the number of NMe2 ligands that OH replaces, n", "about": "These values are gathered from the members' own records, and the series may have further members that aren't given here. A pair of members is compared in the methods that have both. The methods disagree on it if two put it in opposite orders, each by more than any stated margin, and it's otherwise too close to tell if one is within that margin. Signs are counted likewise. A percentage is null where the mean size is within the margin. Agreement between methods doesn't show that they're right.", "quantities": [{"quantity": "the vertical ionisation energy, in eV", "methods_and_checks": ["Single points in PySCF, in a triple-zeta basis with diffuse functions (quadruple zeta for CCSD(T)), on ωB97X-D3(BJ) structures, with a shared spin–orbit shift and, unless the value is vertical, zero-point energy. A member may never have been made. The check that follows covers only the members that are marked as within it. On 24 measured vertical ionisation energies of transition metals' compounds (d⁰ and d¹⁰ halides and oxides, metallocenes and two carbonyls), ωB97M-V is off by a mean of 0.22 eV (2.3%), which passes the limit of 5% that was set beforehand, as do its trends."], "members": [{"member": "Ti(NMe2)3", "ωB97M-V": 6.0, "PBE0-D3(BJ)": 5.81, "r²SCAN-D4": 5.59, "B2GP-PLYP-D3(BJ)": 5.48}, {"member": "Ti(NMe2)2(OH)", "ωB97M-V": 6.36, "PBE0-D3(BJ)": 6.19, "r²SCAN-D4": 5.95, "B2GP-PLYP-D3(BJ)": 5.9}, {"member": "Ti(NMe2)(OH)2", "ωB97M-V": 6.86, "PBE0-D3(BJ)": 6.72, "r²SCAN-D4": 6.47, "B2GP-PLYP-D3(BJ)": 6.47, "CCSD(T)": 6.58}, {"member": "Ti(OH)3", "ωB97M-V": 7.77, "PBE0-D3(BJ)": 7.67, "r²SCAN-D4": 7.37, "B2GP-PLYP-D3(BJ)": 7.52, "CCSD(T)": 7.61}], "agreement": {"margin": 0.05, "all methods": {"on_each_member's_sign": {"agree": 4, "disagree": 0}, "on_each_pair's_order": {"agree": 6, "disagree": 0}}, "PBE0-D3(BJ) against ωB97M-V": {"on_each_member's_sign": {"agree": 4, "disagree": 0}, "on_each_pair's_order": {"agree": 6, "disagree": 0}, "mean_difference": -0.15, "mean_absolute_difference_as_percent_of_the_mean_size": 2.2, "mean_absolute_difference_in_changes_between_members_as_percent_of_their_mean_size": 5.2}, "r²SCAN-D4 against ωB97M-V": {"on_each_member's_sign": {"agree": 4, "disagree": 0}, "on_each_pair's_order": {"agree": 6, "disagree": 0}, "mean_difference": -0.403, "mean_absolute_difference_as_percent_of_the_mean_size": 6.0, "mean_absolute_difference_in_changes_between_members_as_percent_of_their_mean_size": 1.2}, "B2GP-PLYP-D3(BJ) against ωB97M-V": {"on_each_member's_sign": {"agree": 4, "disagree": 0}, "on_each_pair's_order": {"agree": 6, "disagree": 0}, "mean_difference": -0.405, "mean_absolute_difference_as_percent_of_the_mean_size": 6.0, "mean_absolute_difference_in_changes_between_members_as_percent_of_their_mean_size": 15.1}, "CCSD(T) against ωB97M-V": {"on_each_member's_sign": {"agree": 2, "disagree": 0}, "on_each_pair's_order": {"agree": 1, "disagree": 0}, "mean_difference": -0.22, "mean_absolute_difference_as_percent_of_the_mean_size": 3.0, "mean_absolute_difference_in_changes_between_members_as_percent_of_their_mean_size": 13.2}}}, {"quantity": "the adiabatic ionisation energy, in eV", "methods_and_checks": ["Single points in PySCF, in a triple-zeta basis with diffuse functions (quadruple zeta for CCSD(T)), on ωB97X-D3(BJ) structures, with a shared spin–orbit shift and, unless the value is vertical, zero-point energy. A member may never have been made. Each ion has the lowest form that any start reached. Other isomers weren't searched for, and may lie lower. The check that follows covers only the members that are marked as within it. On 23 measured adiabatic ionisation energies of transition metals' compounds (small oxides, carbonyls, Cp compounds and three monofluorides), ωB97M-V is off by a mean of 0.22 eV (2.9%), which passes the limit of 5% that was set beforehand, as do its trends."], "members": [{"member": "Ti(NMe2)3", "ωB97M-V": 5.76, "PBE0-D3(BJ)": 5.6, "r²SCAN-D4": 5.4, "B2GP-PLYP-D3(BJ)": 5.3}, {"member": "Ti(NMe2)2(OH)", "ωB97M-V": 6.16, "PBE0-D3(BJ)": 6.02, "r²SCAN-D4": 5.82, "B2GP-PLYP-D3(BJ)": 5.78}, {"member": "Ti(NMe2)(OH)2", "ωB97M-V": 6.65, "PBE0-D3(BJ)": 6.53, "r²SCAN-D4": 6.35, "B2GP-PLYP-D3(BJ)": 6.35, "CCSD(T)": 6.47}, {"member": "Ti(OH)3", "ωB97M-V": 7.46, "PBE0-D3(BJ)": 7.34, "r²SCAN-D4": 7.13, "B2GP-PLYP-D3(BJ)": 7.28, "CCSD(T)": 7.37}], "agreement": {"margin": 0.05, "all methods": {"on_each_member's_sign": {"agree": 4, "disagree": 0}, "on_each_pair's_order": {"agree": 6, "disagree": 0}}, "PBE0-D3(BJ) against ωB97M-V": {"on_each_member's_sign": {"agree": 4, "disagree": 0}, "on_each_pair's_order": {"agree": 6, "disagree": 0}, "mean_difference": -0.135, "mean_absolute_difference_as_percent_of_the_mean_size": 2.1, "mean_absolute_difference_in_changes_between_members_as_percent_of_their_mean_size": 2.5}, "r²SCAN-D4 against ωB97M-V": {"on_each_member's_sign": {"agree": 4, "disagree": 0}, "on_each_pair's_order": {"agree": 6, "disagree": 0}, "mean_difference": -0.333, "mean_absolute_difference_as_percent_of_the_mean_size": 5.1, "mean_absolute_difference_in_changes_between_members_as_percent_of_their_mean_size": 3.4}, "B2GP-PLYP-D3(BJ) against ωB97M-V": {"on_each_member's_sign": {"agree": 4, "disagree": 0}, "on_each_pair's_order": {"agree": 6, "disagree": 0}, "mean_difference": -0.33, "mean_absolute_difference_as_percent_of_the_mean_size": 5.1, "mean_absolute_difference_in_changes_between_members_as_percent_of_their_mean_size": 16.5}, "CCSD(T) against ωB97M-V": {"on_each_member's_sign": {"agree": 2, "disagree": 0}, "on_each_pair's_order": {"agree": 1, "disagree": 0}, "mean_difference": -0.135, "mean_absolute_difference_as_percent_of_the_mean_size": 1.9, "mean_absolute_difference_in_changes_between_members_as_percent_of_their_mean_size": 11.1}}}, {"quantity": "the adiabatic electron affinity, in eV", "methods_and_checks": ["Single points in PySCF, in a triple-zeta basis with diffuse functions (quadruple zeta for CCSD(T)), on ωB97X-D3(BJ) structures, with a shared spin–orbit shift and, unless the value is vertical, zero-point energy. A member may never have been made. Each ion has the lowest form that any start reached. Other isomers weren't searched for, and may lie lower. The check that follows covers only the members that are marked as within it. On 36 measured adiabatic electron affinities of transition metals' compounds (mostly oxides and carbonyls, with only two halides), ωB97M-V is off by a mean of 0.20 eV (9.8%), which passes the limit of 12% that was set beforehand, as do its trends."], "members": [{"member": "Ti(NMe2)3", "note": "The singlet of Ti(NMe2)3⁻ lies too close to its triplet to be sure of its spin.", "ωB97M-V": 0.04, "PBE0-D3(BJ)": 0.08, "r²SCAN-D4": 0.01, "B2GP-PLYP-D3(BJ)": -0.04}, {"member": "Ti(NMe2)2(OH)", "note": "The methods disagree on the spin of Ti(NMe2)2(OH)⁻: the triplet is lower in PBE0-D3(BJ) and B2GP-PLYP-D3(BJ), by up to 0.10 eV. The relaxed Ti(NMe2)2(OH)⁻ is taken as the singlet in every method. In ωB97M-V, Ti(NMe2)2(OH)⁻ is a mixture of spins (⟨S²⟩ is 0.16, against 0.00 for a pure singlet), and no energy is corrected for that.", "ωB97M-V": 0.01, "PBE0-D3(BJ)": -0.09, "r²SCAN-D4": -0.02, "B2GP-PLYP-D3(BJ)": -0.16}, {"member": "Ti(NMe2)(OH)2", "note": "The methods disagree on the spin of Ti(NMe2)(OH)2⁻: the triplet is lower in PBE0-D3(BJ), by up to 0.04 eV. The relaxed Ti(NMe2)(OH)2⁻ is taken as the singlet in every method.", "ωB97M-V": 0.05, "PBE0-D3(BJ)": -0.05, "r²SCAN-D4": 0.03, "B2GP-PLYP-D3(BJ)": 0.06, "CCSD(T)": 0.2}, {"member": "Ti(OH)3", "ωB97M-V": 0.18, "PBE0-D3(BJ)": 0.06, "r²SCAN-D4": 0.12, "B2GP-PLYP-D3(BJ)": 0.18, "CCSD(T)": 0.3}], "agreement": {"margin": 0.05, "all methods": {"on_each_member's_sign": {"agree": 1, "disagree": 0, "too_close_to_tell": 3}, "on_each_pair's_order": {"agree": 2, "disagree": 1, "too_close_to_tell": 3}}, "PBE0-D3(BJ) against ωB97M-V": {"on_each_member's_sign": {"agree": 1, "disagree": 0, "too_close_to_tell": 3}, "on_each_pair's_order": {"agree": 2, "disagree": 0, "too_close_to_tell": 4}, "mean_difference": -0.07, "mean_absolute_difference_as_percent_of_the_mean_size": 128.6, "mean_absolute_difference_in_changes_between_members_as_percent_of_their_mean_size": 92.3}, "r²SCAN-D4 against ωB97M-V": {"on_each_member's_sign": {"agree": 1, "disagree": 0, "too_close_to_tell": 3}, "on_each_pair's_order": {"agree": 3, "disagree": 0, "too_close_to_tell": 3}, "mean_difference": -0.035, "mean_absolute_difference_as_percent_of_the_mean_size": 50.0, "mean_absolute_difference_in_changes_between_members_as_percent_of_their_mean_size": 23.1}, "B2GP-PLYP-D3(BJ) against ωB97M-V": {"on_each_member's_sign": {"agree": 1, "disagree": 0, "too_close_to_tell": 3}, "on_each_pair's_order": {"agree": 3, "disagree": 0, "too_close_to_tell": 3}, "mean_difference": -0.06, "mean_absolute_difference_as_percent_of_the_mean_size": 92.9, "mean_absolute_difference_in_changes_between_members_as_percent_of_their_mean_size": 119.2}, "CCSD(T) against ωB97M-V": {"on_each_member's_sign": {"agree": 1, "disagree": 0, "too_close_to_tell": 1}, "on_each_pair's_order": {"agree": 1, "disagree": 0}, "mean_difference": 0.135, "mean_absolute_difference_as_percent_of_the_mean_size": 117.4, "mean_absolute_difference_in_changes_between_members_as_percent_of_their_mean_size": 23.1}}}, {"quantity": "the peak of the total cross section for ionisation by electrons, in Å²", "methods_and_checks": ["The binary-encounter-Bethe (BEB) model, on PySCF's Hartree–Fock orbitals with its threshold moved to DFT's ionisation energy, or on G₀W₀'s levels from ωB97X-D3(BJ). Both have core potentials beyond Ne. On 1 measured peak cross section of a transition metal's compound, BEB on Hartree–Fock's levels is off by 0.30 Å² (2.0%), but that is too few to judge."], "members": [{"member": "Ti(NMe2)3", "BEB on Hartree–Fock's levels": 27.1, "BEB on G₀W₀'s levels": 31.2}, {"member": "Ti(NMe2)2(OH)", "BEB on Hartree–Fock's levels": 20.9, "BEB on G₀W₀'s levels": 24.1}, {"member": "Ti(NMe2)(OH)2", "BEB on Hartree–Fock's levels": 14.9, "BEB on G₀W₀'s levels": 17.2}, {"member": "Ti(OH)3", "BEB on Hartree–Fock's levels": 8.73, "BEB on G₀W₀'s levels": 10.3}], "agreement": {"BEB on G₀W₀'s levels against BEB on Hartree–Fock's levels": {"on_each_member's_sign": {"agree": 4, "disagree": 0}, "on_each_pair's_order": {"agree": 6, "disagree": 0}, "mean_difference": 2.79, "mean_absolute_difference_as_percent_of_the_mean_size": 15.6, "mean_absolute_difference_in_changes_between_members_as_percent_of_their_mean_size": 13.9}}}, {"quantity": "the mean static electronic polarisability, in Å³", "methods_and_checks": ["ωB97M-V without its VV10 term, in PySCF, with all electrons in x2c-TZVPPall and diffuse functions. The polarisability is the electronic part alone, from the dipole in small static fields. The check that follows covers only the members that are marked as within it. On 16 measured polarisabilities (of hydrides, halides, three metallocenes and OsO4), ωB97M-V is off by a mean of 0.31 Å³ (3.6%), which passes the limit of 6% that was set beforehand, as do its trends."], "members": [{"member": "Ti(NMe2)3", "ωB97M-V": 22.3}, {"member": "Ti(NMe2)2(OH)", "ωB97M-V": 17.3}, {"member": "Ti(NMe2)(OH)2", "ωB97M-V": 12.3}, {"member": "Ti(OH)3", "ωB97M-V": 7.26}]}]}